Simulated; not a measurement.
{"material": "amorphous SiO₂/largely crystalline HfO₂ with an oxide layer of 50% Ce and 50% Gd", "family": "dipole layers between amorphous silica and largely crystalline hafnia", "design": {"dopant": "Ce", "codopant": "Gd", "share": 50}, "added_cations_1e14_per_cm2": {"Ce": 3.63, "Gd": 3.63}, "method": "Learned potentials made this structure. NEP89 quenched the two films, and PET-MAD relaxed them, and then, with every mass set to 25 u, melted the middle of the stack at 5000 K, held it at 3200 K for 4.5 ps, cooled it to 1400 K in 9 ps and then to 100 K, and relaxed it. r²SCAN in VASP at 420 eV (PAW, Γ point, dipole correction) then relaxed it for up to 12 steps, towards 0.12 eV/Å. Atoms tagged 0 stayed where the potentials put them, and those tagged 2 moved as one body. A threshold shift is the vacuum step of a blank, which is the same stack with a layer of HfO₂, less this stack's. The learned potential is poor for open 4f shells, so it melted Y in place of Gd, and only the DFT relaxation tells the two apart. There Gd is trivalent, with its 4f electrons held in the core, so their levels are left out of the gap. Our DFT code has no PAW file of Eu, Gd or Yb with 4f in the core, so VASP calculated these cells. The undoped ones are our DFT code's.", "check_against_measurements": "This method missed its check: for six elements, differences between mean shifts were 0.32 V off, where 0.25 was allowed and predicting no change gives 0.44. That supports a large change's direction, and not its size. The other quantities are unchecked. No measured shift was compared for Ce. Measured with Gd alone, in other stacks: about −0.35 V from a cap of unknown dose, though +0.11 V without the gate's silicon overlayer (Caraveo-Frescas et al., Applied Physics Letters, 2012).", "limits": "There is no silicon channel, gate metal or fixed charge, and the layer was put at the interface by hand. The potentials have no explicit long-range electrostatics. PET-MAD's energies favour large dipoles more than r²SCAN's do, so it probably exaggerates differences between layers. The slab's free faces can set its gap. The melt's height is fixed by an assumed volume for each oxide, which the added thickness mostly repeats.", "note": "This is one small glass. Its step scatters from glass to glass by 0.6 to 1.2 V, depending on the layer, so only the mean of many is a prediction. A state's shares are of its weight inside VASP's PAW spheres, and another division would give other shares.", "zero_of_the_shifts": "The blank only adds HfO₂ to HfO₂, which should shift nothing, yet its vacuum step lies 0.26 ± 0.05 V from that of the stack with no layer, for an unknown cause. So the zero of these shifts is unsure by about that much, and those from the blank were mostly more negative than the measured ones.", "threshold_shift_of_all_cells_V": {"mean": -0.372, "standard_error": 0.061, "cells": 125, "mean_from_the_stack_with_no_layer": -0.116}, "r2SCAN": {"vacuum_step_hafnia_less_silica_eV": -0.553, "slab_gap_eV": 0.529, "highest_filled_state_shares": {"O": 0.93, "Si": 0.0, "Hf": 0.05, "Gd": 0.01, "Ce": 0.02}, "lowest_empty_state_shares": {"O": 0.02, "Si": 0.0, "Hf": 0.0, "Gd": 0.0, "Ce": 0.98}, "threshold_shift_V": -0.869, "largest_force_left_eV_per_angstrom": 0.395, "dopants": {"Ce": {"effective_coordination_number": 4.17, "oxygen_bond_angstrom": 2.165, "share_of_its_oxygens_on_Si": 0.62, "share_of_its_oxygens_on_Hf": 0.31}, "Gd": {"effective_coordination_number": 4.99, "oxygen_bond_angstrom": 2.301, "share_of_its_oxygens_on_Si": 0.58, "share_of_its_oxygens_on_Hf": 0.47}}, "Si_O_Si_bridges": 39, "oxygens_on_one_Si": 18, "O_O_bonds": 0}, "structure_from_the_learned_potentials": {"cell_angstrom": [10.5, 10.5, 29.0], "elements": "O O Si O O O O O O Si Si O Si Si Si O O O Si O O O Si O O O Si Si O O Si O O O Si O Si O O Si O O O O O Si O Si O Si Si O O Si Si Si O O O O O Si O O O O Si Si O O O O Hf Hf O Hf O O Hf O Hf O O Hf Hf O Hf O Hf O O O O O O Hf O O O O O Hf O Hf O O Hf Hf O O Hf O O O O O O O O O Hf O O O O Hf O O Hf Hf Hf O O Hf O Hf Hf O O O O O Hf O Gd Ce Gd Ce Ce O O O O O O O O O O O O Ce Gd O O Gd", "tags": "1000010001111101010001000001111010010001110111011001110010010001001010101112121211112221212222111111221111212121222121221211221211112222222211221111111111111111111111", "positions_angstrom": [[5.518, 4.555, 10.062], [2.27, 1.735, 8.277], [4.449, 5.534, 6.079], [8.019, 7.15, 5.086], [8.524, 3.012, 6.311], [9.771, 2.709, 11.329], [5.318, 6.712, 5.338], [0.569, 9.319, 8.526], [6.514, 10.289, 7.577], [2.957, 0.804, 9.415], [3.638, 1.853, 14.355], [5.871, 8.674, 9.677], [9.705, 3.064, 12.959], [0.796, 2.449, 15.328], [6.81, 8.898, 8.394], [10.384, 7.035, 10.659], [5.598, 1.404, 5.714], [8.321, 9.111, 9.036], [6.651, 0.181, 5.978], [6.735, 7.722, 7.284], [9.37, 0.597, 7.73], [4.636, 0.797, 15.076], [8.494, 4.187, 7.424], [1.124, 5.967, 8.202], [9.398, 8.479, 6.777], [2.342, 7.92, 7.055], [1.857, 1.486, 6.689], [9.681, 3.829, 10.126], [2.055, 9.211, 15.19], [1.352, 6.876, 13.84], [6.826, 3.882, 10.888], [7.057, 4.287, 8.124], [4.33, 5.745, 12.501], [2.818, 5.676, 5.985], [5.484, 4.293, 8.468], [10.223, 8.77, 14.052], [4.62, 2.615, 6.211], [8.17, 0.663, 5.542], [8.886, 5.684, 7.007], [2.776, 10.384, 12.027], [0.05, 1.367, 16.3], [6.404, 4.13, 12.422], [1.88, 10.378, 6.457], [4.174, 9.613, 11.637], [6.949, 2.213, 16.367], [0.959, 6.16, 9.853], [4.791, 5.529, 7.674], [5.156, 4.617, 13.346], [9.773, 4.655, 13.237], [1.972, 9.331, 7.69], [1.638, 6.504, 6.735], [8.267, 4.619, 10.55], [8.385, 2.463, 13.703], [6.546, 6.802, 14.888], [9.27, 1.555, 6.407], [6.573, 7.714, 5.664], [2.486, 6.666, 10.261], [0.367, 1.914, 6.13], [4.869, 4.063, 5.479], [6.936, 2.337, 10.487], [4.868, 2.918, 7.813], [9.285, 6.987, 6.125], [3.149, 9.836, 8.682], [5.723, 5.362, 14.659], [9.59, 3.572, 8.452], [6.321, 9.27, 5.192], [1.335, 8.515, 13.934], [9.541, 9.507, 8.033], [2.042, 0.535, 10.729], [3.066, 2.214, 5.892], [0.576, 4.629, 10.3], [0.346, 6.641, 5.734], [5.118, 4.308, 19.808], [8.629, 4.298, 19.805], [10.322, 0.497, 20.182], [3.319, 0.729, 22.376], [5.142, 8.262, 18.016], [8.569, 9.821, 21.898], [5.084, 9.624, 19.696], [6.818, 7.416, 23.911], [10.392, 1.802, 18.466], [3.221, 7.09, 16.519], [3.324, 3.198, 20.156], [6.795, 1.8, 18.329], [10.319, 5.977, 22.388], [3.315, 4.602, 23.861], [8.572, 3.312, 23.484], [0.355, 3.947, 15.832], [5.07, 8.564, 23.482], [8.609, 8.292, 18.121], [1.57, 7.093, 22.095], [5.068, 1.847, 22.091], [5.069, 7.095, 22.093], [3.317, 9.853, 23.844], [6.806, 8.45, 19.921], [8.543, 9.631, 19.757], [3.007, 1.076, 13.079], [1.606, 5.85, 18.281], [4.992, 0.422, 18.128], [10.254, 8.431, 20.123], [10.317, 7.415, 23.91], [3.319, 5.976, 22.388], [5.14, 5.71, 18.348], [1.598, 4.376, 19.787], [8.155, 9.99, 15.555], [1.672, 3.029, 18.232], [6.818, 5.979, 22.385], [3.317, 1.803, 18.698], [10.323, 2.162, 23.904], [1.656, 0.55, 18.335], [8.569, 8.566, 23.482], [3.336, 5.697, 20.23], [8.574, 4.571, 21.905], [1.573, 1.846, 22.086], [1.564, 9.818, 21.897], [6.908, 3.179, 19.865], [6.821, 9.858, 23.854], [3.391, 0.476, 20.257], [5.074, 9.819, 21.898], [10.324, 4.605, 23.862], [1.453, 9.601, 19.717], [3.319, 2.159, 23.911], [6.851, 5.72, 20.225], [10.155, 6.596, 16.433], [5.064, 4.569, 21.905], [5.068, 3.312, 23.486], [1.898, 9.112, 12.528], [6.819, 4.605, 23.856], [3.492, 6.891, 18.466], [6.838, 6.986, 18.453], [10.273, 7.027, 18.571], [3.218, 8.496, 19.686], [8.568, 7.096, 22.093], [10.321, 0.727, 22.378], [6.819, 2.165, 23.907], [1.569, 8.562, 23.482], [6.819, 0.73, 22.379], [3.321, 7.413, 23.914], [10.318, 9.856, 23.853], [8.57, 1.846, 22.091], [8.632, 0.535, 18.259], [4.994, 2.933, 18.273], [1.572, 3.311, 23.484], [1.569, 4.567, 21.902], [1.562, 5.858, 15.82], [4.184, 7.359, 11.12], [9.679, 6.737, 12.77], [9.922, 9.451, 16.214], [6.066, 0.372, 10.748], [7.8, 6.808, 13.873], [4.369, 1.337, 9.938], [5.566, 8.084, 14.835], [8.775, 3.16, 18.014], [0.927, 8.588, 17.92], [0.434, 2.302, 13.747], [4.39, 3.234, 13.838], [10.36, 3.184, 20.016], [2.445, 2.309, 15.387], [10.349, 5.708, 20.229], [7.127, 6.508, 16.411], [8.578, 5.699, 18.338], [7.011, 1.12, 14.621], [4.166, 9.105, 16.016], [6.769, 0.474, 20.14], [6.639, 0.277, 12.63], [8.758, 4.814, 16.275]]}, "structure_after_r2SCAN": {"cell_angstrom": [10.5, 10.5, 29.0], "elements": "O O Si O O O O O O Si Si O Si Si Si O O O Si O O O Si O O O Si Si O O Si O O O Si O Si O O Si O O O O O Si O Si O Si Si O O Si Si Si O O O O O Si O O O O Si Si O O O O Hf Hf O Hf O O Hf O Hf O O Hf Hf O Hf O Hf O O O O O O Hf O O O O O Hf O Hf O O Hf Hf O O Hf O O O O O O O O O Hf O O O O Hf O O Hf Hf Hf O O Hf O Hf Hf O O O O O Hf O Gd Ce Gd Ce Ce O O O O O O O O O O O O Ce Gd O O Gd", "tags": "1000010001111101010001000001111010010001110111011001110010010001001010101112121211112221212222111111221111212121222121221211221211112222222211221111111111111111111111", "positions_angstrom": [[5.564, 4.574, 10.058], [2.27, 1.735, 8.277], [4.449, 5.534, 6.079], [8.019, 7.15, 5.086], [8.524, 3.012, 6.311], [9.87, 2.789, 11.332], [5.318, 6.712, 5.338], [0.569, 9.319, 8.526], [6.514, 10.289, 7.577], [3.05, 0.834, 9.368], [3.947, 1.969, 14.237], [5.872, 8.636, 9.669], [10.036, 3.214, 12.939], [1.117, 2.38, 15.195], [6.81, 8.898, 8.394], [10.53, 7.13, 10.586], [5.598, 1.404, 5.714], [8.311, 9.131, 9.039], [6.651, 0.181, 5.978], [6.735, 7.722, 7.284], [9.37, 0.597, 7.73], [5.072, 1.012, 14.885], [8.494, 4.187, 7.424], [1.124, 5.967, 8.202], [9.398, 8.479, 6.777], [2.342, 7.92, 7.055], [1.857, 1.486, 6.689], [9.749, 3.883, 10.106], [2.545, 9.4, 14.998], [1.82, 7.011, 13.719], [6.928, 3.947, 10.828], [7.057, 4.287, 8.124], [4.561, 5.899, 12.397], [2.818, 5.676, 5.985], [5.484, 4.293, 8.468], [10.573, 8.798, 14.085], [4.62, 2.615, 6.211], [8.17, 0.663, 5.542], [8.886, 5.684, 7.007], [2.95, 10.501, 11.973], [0.4, 1.284, 16.153], [6.555, 4.146, 12.379], [1.88, 10.378, 6.457], [4.33, 9.674, 11.574], [7.4, 2.372, 16.226], [1.059, 6.18, 9.83], [4.791, 5.529, 7.674], [5.346, 4.749, 13.274], [10.311, 4.796, 13.184], [1.972, 9.331, 7.69], [1.638, 6.504, 6.735], [8.356, 4.706, 10.509], [8.721, 2.88, 13.866], [6.858, 6.878, 14.744], [9.27, 1.555, 6.407], [6.573, 7.714, 5.664], [2.604, 6.642, 10.222], [0.367, 1.914, 6.13], [4.869, 4.063, 5.479], [7.069, 2.41, 10.398], [4.868, 2.918, 7.813], [9.285, 6.987, 6.125], [3.149, 9.836, 8.682], [5.928, 5.493, 14.565], [9.59, 3.572, 8.452], [6.321, 9.27, 5.192], [1.696, 8.628, 13.899], [9.541, 9.507, 8.033], [2.176, 0.666, 10.714], [3.066, 2.214, 5.892], [0.657, 4.662, 10.274], [0.346, 6.641, 5.734], [5.586, 4.241, 19.583], [9.117, 4.266, 19.601], [10.796, 0.45, 19.961], [3.804, 0.699, 22.114], [5.622, 8.141, 17.862], [9.054, 9.791, 21.636], [5.533, 9.578, 19.446], [7.303, 7.386, 23.649], [10.904, 1.75, 18.315], [3.592, 7.146, 16.336], [3.795, 3.175, 19.888], [7.378, 1.829, 18.18], [10.804, 5.947, 22.126], [3.8, 4.573, 23.599], [9.057, 3.282, 23.222], [0.682, 3.856, 15.719], [5.555, 8.534, 23.22], [9.019, 8.189, 17.907], [2.055, 7.063, 21.833], [5.552, 1.818, 21.829], [5.554, 7.065, 21.831], [3.802, 9.823, 23.582], [7.272, 8.412, 19.708], [8.999, 9.527, 19.552], [3.345, 1.202, 12.946], [2.059, 5.822, 18.044], [5.302, 0.26, 17.809], [10.709, 8.354, 19.867], [10.802, 7.385, 23.648], [3.804, 5.946, 22.126], [5.608, 5.593, 18.09], [2.082, 4.342, 19.546], [8.349, 10.102, 15.411], [2.136, 2.969, 18.017], [7.303, 5.949, 22.123], [3.792, 1.73, 18.471], [10.808, 2.132, 23.642], [2.129, 0.491, 18.134], [9.054, 8.537, 23.22], [3.812, 5.666, 19.984], [9.059, 4.541, 21.643], [2.058, 1.817, 21.824], [2.049, 9.789, 21.635], [7.394, 3.16, 19.71], [7.306, 9.829, 23.592], [3.908, 0.446, 20.023], [5.559, 9.79, 21.636], [10.809, 4.575, 23.6], [1.877, 9.528, 19.479], [3.804, 2.129, 23.649], [7.327, 5.688, 19.984], [10.565, 6.49, 16.2], [5.55, 4.539, 21.643], [5.553, 3.282, 23.224], [2.032, 9.252, 12.419], [7.304, 4.576, 23.594], [3.987, 6.821, 18.228], [7.291, 6.916, 18.253], [10.704, 6.922, 18.277], [3.627, 8.468, 19.361], [9.052, 7.066, 21.831], [10.806, 0.698, 22.116], [7.304, 2.135, 23.645], [2.054, 8.533, 23.22], [7.304, 0.7, 22.117], [3.806, 7.383, 23.652], [10.803, 9.827, 23.591], [9.055, 1.817, 21.829], [9.17, 0.389, 18.024], [5.533, 2.783, 18.131], [2.057, 3.282, 23.222], [2.054, 4.538, 21.64], [1.988, 5.782, 15.59], [4.265, 7.487, 11.058], [9.992, 6.894, 12.754], [10.126, 9.477, 16.185], [6.242, 0.444, 10.682], [8.014, 6.844, 13.618], [4.508, 1.311, 9.819], [5.931, 8.193, 14.702], [9.186, 2.991, 17.913], [1.195, 8.621, 17.636], [0.731, 2.278, 13.604], [4.466, 3.459, 13.754], [10.858, 3.159, 19.798], [2.751, 2.258, 15.301], [10.806, 5.67, 19.968], [7.549, 6.517, 16.194], [9.021, 5.586, 18.076], [7.364, 1.252, 14.493], [4.568, 9.23, 15.966], [7.226, 0.439, 19.832], [6.998, 0.371, 12.486], [9.063, 4.617, 15.995]]}, "run_times": ["melt and quench of 2 cells with the learned potential PET-MAD, 64 runs (166 atoms): 2,301 to 6,951 s each on 4 vCPUs (AMD EPYC, Intel Xeon).", "r²SCAN relaxation in VASP, 128 runs (166 atoms): 1,410 to 22,341 s each on 16 vCPUs (AMD EPYC, Intel Xeon).", "HSE06 single point in VASP, 4 runs (166 atoms): 1,555 to 2,785 s each on 16 vCPUs (AMD EPYC, Intel Xeon)."]}